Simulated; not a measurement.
{"formula": "Mn2FeMoO6", "space_group": "P1", "property": "refractive index and optical absorption", "method": {"name": "r²SCAN+U by independent particles, moved to HSE06's gap, without excitons, local fields, phonons or spin–orbit coupling", "program": "dft", "known_error": "We have no test on magnets, and in our tests on 54 other crystals with direct gaps over 1.2 eV, it missed the refractive index measured below the gap by 3% on average."}, "notes": ["In a magnet one shift for all transitions is crude, and those within an ion's own shell, which colour many such crystals, are missing.", "The onsets share the error of HSE06's gap. In our tests on 44 magnetic insulators of 3d metals, HSE06 missed the measured gap, mostly an edge of absorption, by 0.7 eV on average, and was usually too wide.", "Coordinates of k are in the reciprocal axes of the conventional cell.", "The remaining notes are on the crystal's structure and ground state.", "The gap in r²SCAN+U may be too narrow, but a U on Mo or W can also open a gap in a crystal that is really a metal.", "r²SCAN+U can choose the wrong magnetic order, or give one to a crystal that really has none.", "With a U, an order of the d orbitals can distort a crystal far more than it really does."], "caution": "Some of these results are doubtful; see the notes after them.", "values": {"refractive_index_at_long_wavelengths": 2.58, "electronic_permittivity": 6.66, "refractive_index_at_589_nm": 2.75, "refractive_index_at_589_nm_by_polarisation": {"at 55° from b": 2.53, "at 31° from c": 2.61, "at 19° from a": 3.08}, "birefringence_at_long_wavelengths": 0.143, "birefringence_at_589_nm": 0.551, "abbe_number": null, "onset_of_direct_absorption_at_1_per_μm_eV": 1.29, "onset_above_band_gap_eV": 0.08, "onset_of_direct_absorption_at_10_per_μm_eV": 2.04, "direct_absorption_at_589_nm_per_μm": 11, "efficiency_of_an_ideal_solar_cell_0.5_μm_thick_by_direct_absorption_percent": 29.8}, "structure": {"cell": {"a": 5.227, "b": 5.237, "c": 5.523, "alpha": 90.73, "beta": 118.04, "gamma": 119.35}, "sites": [["Mn", "1a", 0, 0, 0], ["Mn", "1a", 0.001, 0.4873, 0.5046], ["Fe", "1a", 0.4539, 0.2217, 0.6693], ["Mo", "1a", 0.4357, 0.7104, 0.1523], ["O", "1a", 0.2652, 0.3296, 0.8562], ["O", "1a", 0.2647, 0.428, 0.3501], ["O", "1a", 0.5112, 0.071, 0.3602], ["O", "1a", 0.5166, 0.9304, 0.8625], ["O", "1a", 0.8862, 0.8158, 0.3556], ["O", "1a", 0.9314, 0.5858, 0.8676]], "relaxed_in": "r²SCAN+U (U = 1.7 eV on Mn, 2.5 eV on Fe and 2.7 eV on Mo)", "starting_structure": "a calculated one from the Open Quantum Materials Database"}, "ground_state": {"method": "r²SCAN+U", "program": "dft", "energy_above_hull_meV_per_atom": 68, "magnetic_order": "ferrimagnetic"}, "notes_on_the_results": {"notes": ["Every transition is moved up by 0.40 eV, which makes the least direct gap 1.29 eV, as in HSE06. The band gap in HSE06 is 1.21 eV, and without phonons nothing is absorbed between the two.", "The transition across r²SCAN+U's least direct gap, at a point near k = (−0.44, 0.32, 0.44), is weak: its Kane energy 2|p|²/m is 0.12 eV, as a mean over polarisations. No transition at that point up to 3.0 eV higher has a mean Kane energy of 1 eV.", "Some polarisation reaches 1 per μm at 1.29 eV, and at 1.44 eV all of them do, a spread of 0.15 eV.", "Up to 8 eV, the mean ε₂, smoothed, has 5 peaks, of which the lowest in energy and the most prominent are 3.2 at 2.3 eV, 4.2 at 3.0 eV, 4.4 at 4.1 eV and 4.4 at 4.9 eV.", "Light of 589 nm lies above the direct gap, so the index there is the real part of a complex one, which we haven't tested and which can change fast with the wavelength. The mean index doesn't rise from 656 nm to 486, where it is 2.76 and 2.57, so it has no Abbe number.", "Sunlight (AM1.5G) offers 39.5 mA/cm² above the band gap of 1.21 eV, of which a film 500 nm thick on a mirror, with no reflection at its front, absorbs 35.4. With only the radiative loss of a perfect absorber with that gap, a film's efficiency would be 29.8%.", "HSE06 can hold up moments and open a false gap in a compound of a 4d or 5d metal that is really a metal, as many ruthenates and molybdates are.", "The remaining notes are on the crystal's structure and ground state.", "The crystal's relaxation began in space group R3 with 10 atoms in the primitive cell, and didn't keep that symmetry."]}, "run_times": {"this_property": ["HSE06 single point with band energies, 2 runs (10 atoms, 4×4×4 k-mesh, bands at 5 k-points, spin-polarised): 2.4 to 2.7 min each on 16 vCPUs.", "PBEsol+U single point, 2 runs (10 atoms, 3×3×3 k-mesh, spin-polarised): 7 s each on 4 vCPUs (AMD EPYC).", "PBEsol+U search for the lowest filling of the orbitals (10 atoms, 3×3×3 k-mesh, spin-polarised, light settings): 42 s on 4 vCPUs (Intel Xeon).", "r²SCAN+U single point with independent-particle optics, 2 runs (10 atoms, 7×7×7 k-mesh, spin-polarised): 2.6 min (1 k-point for the optics, 33 empty bands) and 4.6 min (47 empty bands) on 16 vCPUs (Intel Xeon).", "Together these used 3.4 vCPU-hours."]}}